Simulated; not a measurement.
{"formula": "Mn5Ga", "space_group": "Cmmm", "property": "phonon-limited electrical resistivity", "method": {"name": "An attempt at harmonic phonons and their coupling to each spin's electrons by linear response in PBEsol, without spin–orbit coupling, and then at the Boltzmann equation with the spins held as they came out, whose result our own script scales to the converged plasma energies", "program": "dft", "known_error": "It leaves out magnons and disorder of the spins, and in our tests it gave 0.24 to 0.79 times the measured resistivities of seven magnets that are ordered at 300 K, and Fe's current a polarisation of 21%, against 77% measured in a film (arXiv:2412.20531). Those runs had passed the checks that this one failed."}, "notes": ["Magnons and disorder of the spins are left out. They add to the resistivity and mix the two spins' currents, the more so the nearer the ordering temperature is, which isn't calculated here.", "These numbers are for spins that are held in order, which can itself make directions differ. If the real crystal orders only below 300 K, or not at all, then at 300 K its current isn't polarised, and any disordered moments may scatter more than the phonons do.", "It's in PBEsol since we don't run r²SCAN's linear response on magnets.", "The remaining notes are on the crystal's structure and ground state.", "r²SCAN can give a metal moments that are too large, or that the real one lacks, and can choose the wrong order.", "r²SCAN's large moments on Mn made several metals' volumes over 5% too large in our tests."], "caution": "Some of these results are doubtful; see the notes after them.", "structure": {"cell": {"a": 4.068, "b": 10.612, "c": 4.07}, "sites": [["Mn", "2a", 0, 0, 0], ["Mn", "4i", 0, 0.3345, 0], ["Mn", "4j", 0, 0.1685, 0.5], ["Ga", "2c", 0.5, 0, 0.5]], "relaxed_in": "r²SCAN", "starting_structure": "a calculated one from the Alexandria database"}, "values": {"resistivity_300K_microohm_cm": null}, "ground_state": {"method": "r²SCAN", "program": "dft", "energy_above_hull_meV_per_atom": 16, "magnetic_order": "antiferromagnetic"}, "notes_on_the_results": {"notes": ["No value is given. PBEsol loses or turns 58% of its moments, so the response would be of another state than the ground state's. Either state may be the real one.", "The run's numbers follow all the same. They may be far off.", "The DFT code relaxed the crystal again in PBEsol, starting from the ground state's magnetic order, where its volume is 22.5% smaller and its cell's proportions change by 6%. The moments within its atoms' spheres are 58% below the ground state's. Linear response gave its harmonic phonons and their coupling to each spin's electrons, on a mesh that stands for a supercell 11 Å wide.", "With the spins held as they came out, the Boltzmann equation gives a perfect crystal 112 μΩ cm from phonons at 300 K, as the inverse of its mean conductivity. It is 81.2 along a, 393 along b and 83.2 along c. The mean free path, weighted by the current, is 1.08 nm. That is so short that a real crystal's resistivity would begin to saturate.", "Carriers, in PBEsol: those of each spin have a plasma energy of 2.19 eV and 0.57 states per eV per atom, with λ = 0.96 and λ_tr = 0.97. λ_tr counts each collision by how much it turns the current.", "The two spins conduct alike along every direction, so the current isn't polarised.", "By Drude's formula, the resistivity is scaled from the plasma energies on the Fermi surface's mesh to the converged ones. On half as many points along each axis of that mesh, it differs by up to 3%. For any spin that carries much of the current, the full mesh's density of states is within 3% of the converged one. The phonons' own mesh wasn't refined. At q = (0, 0, 0.5), q = (0, 0.5, 0), q = (0, 0.5, 0.5), q = (0.5, 0, 0.5), q = (0.5, 0.5, 0) and q = (0.5, 0.5, 0.5) in the reciprocal axes of the cell that is given, where a distortion would double the magnetic cell, the phonons are merely interpolated, so an instability there could be missed."]}, "run_times": {"this_property": ["PBEsol single point, 2 runs (12 atoms, spin-polarised): 5 s (60 k-points) and 22 s (704 k-points) on 4 vCPUs.", "PBEsol relaxation, 2 runs (12 atoms, spin-polarised): 41 s (288 k-points, 4 steps) and 56 s (240 k-points, 8 steps) on 4 vCPUs (Intel Xeon Platinum 8488C).", "PBEsol DFPT electron–phonon coupling with its ground state and Boltzmann resistivity (12 atoms, 324 k-points, 12-point q-mesh, 6,144-point fine k- and q-mesh, spin-polarised): 2.8 h on 60 vCPUs (Intel Xeon).", "Together these used 169 vCPU-hours."]}}